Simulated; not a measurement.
{"material": "Mg3In", "space_group": "P6_3/mmc (194)", "method": "Plane-wave PAW DFT in our DFT code, on a perfect, fully ordered crystal, which may really be disordered, or stable only at another pressure or temperature. The main method, r²SCAN, relaxed it at 0 K within its space group, and searched its primitive cell for a lower electronic or magnetic state. Its Fermi surface is in r²SCAN, PBEsol, LAK (the meta-GGA of Lebeda, Aschebrock and Kümmel), HSE06 and r²SCAN with spin–orbit coupling, all from that structure and any moments, with no further search. Spin–orbit coupling is left out unless it's named. The interpolated bands were cut into sheets at a row of energies, for a thermal mean at 295 K, and Chambers's formula was summed over the electrons' semiclassical orbits on them, without magnetic breakdown. Except in any section on phonons, the scattering isn't calculated. Every state is assumed to have either the same mean free path λ or the same relaxation time, whose size then cancels from the weak-field Hall coefficient. In r²SCAN, PBEsol, LAK, HSE06 and r²SCAN with spin–orbit coupling the sheets are the program's coarser ones, since the run with the usual ones failed. The Hall tensors for assumed scattering in r²SCAN, PBEsol, LAK, HSE06 and r²SCAN with spin–orbit coupling, at 295 K, and any bands' parts of them, come instead from further runs, in which our own code summed the weak-field limit of Chambers's formula over the sheets' triangles, with no orbits. Those sheets were cut at the usual accuracy, though in r²SCAN, PBEsol, LAK and r²SCAN with spin–orbit coupling without the program's optional refinement.", "definitions": "The Hall tensor R is that of E = (R B) × J, and is negative for electrons. Its mean is a third of its trace. The Hall density is 1/|eR|, from that mean, and counts the carriers only for a single round pocket. ρλ is the resistivity times an equal path, and its mean is that of the mean conductivity. The Hall mobility is the size of the mean R over the mean resistivity, so in an anisotropic metal it mixes directions. It's left out where the anisotropy is extreme, or puts it above the mobility for every choice of axes. The ballistic conductance is per area of the named plane. x lies along a, y in the plane of a and b, and z at right angles to both.", "tests": "Our tests, as shares of a Hall tensor's largest component (or of 0.5e-10 m³/C, if that is more), for assumed scattering: in the main method, finer meshes and sheets moved about 4,000 metals' tensors at 0 K by a median 0.3%, about one in 100 by over 10%, and the worst by 56%. Our own sum over the triangles stands in for the orbits where the usual sheets failed, where ρλ differs over tenfold between directions, or where the tensors at 0 and 295 K lie very far apart. In PBEsol, VASP with BoltzTraP2 repeated 131 cells of up to 8 atoms within a median 2.5% for equal paths and 5% for equal times, though a tenth were over about 20% off, and the worst 73%. The finer settings moved the mean transverse magnetoresistance at 100 T nm by a median 0.3% of itself and up to 20%, where it's over 0.001%. HSE06's k-mesh is twice as coarse as the others', and neither it nor the phonons' meshes were tested.", "lab_check": "Our Hall coefficients missed their lab check, which was fixed beforehand for equal paths. In 15 nonmagnetic compounds at room temperature, two of them silicides and none an aluminide, the main method's differed from the measured ones by a median 59%, with one sign wrong, and 5 of 14 elements' signs were wrong too. For equal times the compounds' differed by 57%, with no sign wrong. With the phonons' own scattering they differed by 39%, with no sign wrong, in the 14 that gave a value. Most of the measurements are of films or were read off figures, and three doubtful ones were left out. Other studies of three of our worst misses, which we looked for only afterwards, differ from those used by up to tenfold and lie nearer to ours, so these figures may overstate our errors up to twofold.", "series": ["The In–Mg system: Hall coefficients", "Crystals in P6_3/mmc with 6 Mg and 2 X in the primitive cell: Hall coefficients"], "doubts": ["Some of these results are doubtful; see the notes after them."], "with_the_phonons'_scattering": "Its phonons weren't calculated, so its stability is unchecked too.", "Hall_coefficient_at_295_K_for_assumed_scattering_1e-10_m3_C": {"r²SCAN": {"equal_mean_free_paths": {"field along a": -0.714, "field along c": -2.26, "mean": -1.23}, "equal_relaxation_times": {"field along a": 0.213, "field along c": -0.236, "mean": 0.063}}, "PBEsol": {"equal_mean_free_paths": {"field along a": -1.15, "field along c": -3.24, "mean": -1.85}, "equal_relaxation_times": {"field along a": -0.309, "field along c": -1.12, "mean": -0.579}}, "LAK": {"equal_mean_free_paths": {"field along a": -0.695, "field along c": -2.0, "mean": -1.13}, "equal_relaxation_times": {"field along a": 0.219, "field along c": -0.186, "mean": 0.084}}, "HSE06": {"equal_mean_free_paths": {"field along a": -1.1, "field along c": -3.35, "mean": -1.85}, "equal_relaxation_times": {"field along a": -0.181, "field along c": -0.982, "mean": -0.448}}, "r²SCAN with spin–orbit coupling": {"equal_mean_free_paths": {"field along a": -1.13, "field along c": -2.47, "mean": -1.57}, "equal_relaxation_times": {"field along a": 0.031, "field along c": -0.349, "mean": -0.095}}}, "its_mean_for_equal_paths": {"sign": "All 5 methods with a value have it negative, though they share that assumption.", "range_across_methods_1e-10_m3_C": 0.72, "as_percent_of_their_mean_size": 47.0, "equal_times_give_the_opposite_sign_in": ["r²SCAN", "LAK"]}, "from_that_mean": {"PBEsol": {"sign": "as of electrons", "Hall_density_1e22_per_cm3": 3.38, "Hall_density_per_atom": 0.75, "Hall_mobility_for_each_nm_of_path_cm2_V_s": 1.83}, "HSE06": {"sign": "as of electrons", "Hall_density_1e22_per_cm3": 3.37, "Hall_density_per_atom": 0.747, "Hall_mobility_for_each_nm_of_path_cm2_V_s": 1.78}, "r²SCAN with spin–orbit coupling": {"sign": "as of electrons", "Hall_density_1e22_per_cm3": 3.97, "Hall_density_per_atom": 0.88, "Hall_mobility_for_each_nm_of_path_cm2_V_s": 1.47}}, "by_band_in_r²SCAN_for_equal_paths": {"about": "The bands near the Fermi level, upwards in energy, but for those with next to no part. Two that a screw axis sticks together on a face of the zone count as one.", "bands": [{"percent_of_the_conductivity": 89.9, "part_of_the_mean_Hall_coefficient_1e-10_m3_C": 0.06}, {"percent_of_the_conductivity": 8.7, "part_of_the_mean_Hall_coefficient_1e-10_m3_C": -1.04}, {"percent_of_the_conductivity": 1.4, "part_of_the_mean_Hall_coefficient_1e-10_m3_C": -0.252}]}, "magnetoresistance": {"about": "The rise of the resistivity in a field, in % and to no finer than 0.001, for equal paths. It depends only on the field times the path. A mean is over fields and currents along x, y and z. These values have no lab check.", "transverse_mean": {"r²SCAN": {"100 T nm": 4.9, "1000 T nm": 86.0}, "PBEsol": {"100 T nm": 5.1, "1000 T nm": 85.0}, "LAK": {"100 T nm": 5.0, "1000 T nm": 86.0}, "HSE06": {"100 T nm": 4.8, "1000 T nm": 82.0}, "r²SCAN with spin–orbit coupling": {"100 T nm": 4.8, "1000 T nm": 90.0}}, "longitudinal_mean": {"r²SCAN": {"100 T nm": 2.7, "1000 T nm": 32.0}, "PBEsol": {"100 T nm": 2.7, "1000 T nm": 33.0}, "LAK": {"100 T nm": 2.6, "1000 T nm": 31.0}, "HSE06": {"100 T nm": 2.5, "1000 T nm": 31.0}, "r²SCAN with spin–orbit coupling": {"100 T nm": 2.4, "1000 T nm": 29.0}}, "in_r²SCAN_at_100_T_nm": {"field along x": {"current along x": 2.7, "current along y": 4.6, "current along z": 6.7}, "field along y": {"current along x": 4.6, "current along y": 2.6, "current along z": 6.8}, "field along z": {"current along x": 3.4, "current along y": 3.4, "current along z": 2.7}}}, "Fermi_surface": {"r²SCAN": {"rho_lambda_1e-16_ohm_m2": {"along a": 10.7, "along c": 10.0, "mean": 10.5}, "mean_speed_1e5_m_s": 10.3, "ballistic_conductance_1e15_S_m2": {"(0001)": 0.73, "(10-10)": 0.686, "(11-20)": 0.705, "(10-11)": 0.731}}, "PBEsol": {"rho_lambda_1e-16_ohm_m2": {"along a": 10.4, "along c": 9.6, "mean": 10.1}, "mean_speed_1e5_m_s": 10.2, "ballistic_conductance_1e15_S_m2": {"(0001)": 0.762, "(10-10)": 0.712, "(11-20)": 0.732, "(10-11)": 0.76}}, "LAK": {"rho_lambda_1e-16_ohm_m2": {"along a": 10.5, "along c": 9.96, "mean": 10.3}, "mean_speed_1e5_m_s": 10.6, "ballistic_conductance_1e15_S_m2": {"(0001)": 0.738, "(10-10)": 0.702, "(11-20)": 0.722, "(10-11)": 0.743}}, "HSE06": {"rho_lambda_1e-16_ohm_m2": {"along a": 10.8, "along c": 9.77, "mean": 10.4}, "mean_speed_1e5_m_s": 11.1, "ballistic_conductance_1e15_S_m2": {"(0001)": 0.742, "(10-10)": 0.687, "(11-20)": 0.705, "(10-11)": 0.74}}, "r²SCAN with spin–orbit coupling": {"rho_lambda_1e-16_ohm_m2": {"along a": 10.8, "along c": 10.4, "mean": 10.7}, "mean_speed_1e5_m_s": 10.2, "ballistic_conductance_1e15_S_m2": {"(0001)": 0.706, "(10-10)": 0.677, "(11-20)": 0.696, "(10-11)": 0.714}}}, "at_0_K": {"Hall_coefficient_1e-10_m3_C": {"r²SCAN": {"equal_mean_free_paths": {"field along a": -0.573, "field along c": -1.98, "mean": -1.04}, "equal_relaxation_times": {"field along a": 0.033, "field along c": -0.318, "mean": -0.084}}}, "largest_change_of_a_component_with_finer_meshes_and_sheets_in_r²SCAN": {"equal_mean_free_paths": {"1e-10_m3_C": 0.012, "percent_of_the_largest_component": 0.6}, "equal_relaxation_times": {"1e-10_m3_C": 0.004, "percent_of_the_largest_component": 1.2}}}, "copper_calculated_likewise": {"Hall_coefficient_at_295_K_1e-10_m3_C": {"with_the_phonons'_scattering": {"r²SCAN": -0.399, "PBEsol": -0.389, "RPBE": -0.477}, "equal_mean_free_paths": {"r²SCAN": -0.357, "PBEsol": -0.358, "LAK": -0.35, "HSE06": -0.375}, "equal_relaxation_times": {"r²SCAN": -0.452, "PBEsol": -0.453, "LAK": -0.444, "HSE06": -0.472}}, "transverse_magnetoresistance_at_100_T_nm_percent": {"r²SCAN": 0.027, "PBEsol": 0.027, "LAK": 0.027, "HSE06": 0.028}}, "structure_in_r²SCAN": {"conventional_cell": {"lengths_A": [6.3015, 6.3015, 5.1625], "angles_deg": [90.0, 90.0, 120.0]}, "primitive_vectors_A": [[6.3015, 0.0, 0.0], [-3.1508, 5.4573, 0.0], [0.0, 0.0, 5.1625]], "fractional_sites": [["Mg", 0.8335, 0.6669, 0.25], ["Mg", 0.3331, 0.1665, 0.25], ["Mg", 0.8335, 0.1665, 0.25], ["Mg", 0.1665, 0.3331, 0.75], ["Mg", 0.6669, 0.8335, 0.75], ["Mg", 0.1665, 0.8335, 0.75], ["In", 0.3333, 0.6667, 0.25], ["In", 0.6667, 0.3333, 0.75]]}, "notes_on_the_results": {"doubts": ["In HSE06 the program warned of a possible lower state, with a gap or unpaired spins, though true metals can get that warning too. None was searched for.", "The mean Hall coefficient's sign depends on the scattering: r²SCAN's for equal paths is the opposite of that for equal times, and so may be wrong."]}, "run_times": ["r²SCAN relaxation of the crystal, with a search for lower electronic states, in our DFT code (8 atoms): 72 s on 32 vCPUs (Intel Xeon).", "r²SCAN Fermi sheets at 295 K, with their orbits in a magnetic field, in our DFT code, in which at least one calculation stopped for want of memory: 18 s on 16 vCPUs (AMD EPYC).", "r²SCAN Fermi sheets at 295 K, with their orbits in a magnetic field, in our DFT code (8 atoms): 221 s on 16 vCPUs (Intel Xeon).", "r²SCAN Fermi sheets at 0 K, with their orbits in a magnetic field, in our DFT code, 2 runs (8 atoms): 75 to 226 s each on 16 vCPUs (AMD EPYC 9755, Intel Xeon).", "PBEsol Fermi sheets at 295 K, with their orbits in a magnetic field, in our DFT code, in which at least one calculation stopped for want of memory, 2 runs: 16 to 35 s each on 16 vCPUs (AMD EPYC, Intel Xeon).", "PBEsol Fermi sheets at 295 K, with their orbits in a magnetic field, in our DFT code (8 atoms): 67 s on 32 vCPUs (AMD EPYC).", "LAK Fermi sheets at 295 K, with their orbits in a magnetic field, in our DFT code, in which at least one calculation stopped for want of memory, 2 runs: 21 to 26 s each on 16 vCPUs (AMD EPYC).", "LAK Fermi sheets at 295 K, with their orbits in a magnetic field, in our DFT code (8 atoms): 111 s on 32 vCPUs (AMD EPYC 9755).", "HSE06 Fermi sheets at 295 K, with their orbits in a magnetic field, in our DFT code, in which at least one calculation stopped for want of memory: 37 s on 16 vCPUs (AMD EPYC).", "HSE06 Fermi sheets at 295 K, with their orbits in a magnetic field, in our DFT code (8 atoms): 140 s on 16 vCPUs (AMD EPYC 9R45).", "r²SCAN with spin–orbit coupling Fermi sheets at 295 K, with their orbits in a magnetic field, in our DFT code, in which at least one calculation stopped for want of memory: 109 s on 16 vCPUs (Intel Xeon).", "r²SCAN with spin–orbit coupling Fermi sheets at 295 K, with their orbits in a magnetic field, in our DFT code (8 atoms): 150 s on 16 vCPUs (Intel Xeon).", "r²SCAN Fermi sheets at 295 K, for the sum over their triangles, in our DFT code (8 atoms): 67 s on 16 vCPUs (AMD EPYC).", "PBEsol Fermi sheets at 295 K, for the sum over their triangles, in our DFT code (8 atoms): 80 s on 16 vCPUs (AMD EPYC).", "LAK Fermi sheets at 295 K, for the sum over their triangles, in our DFT code (8 atoms): 71 s on 16 vCPUs (AMD EPYC).", "HSE06 Fermi sheets at 295 K, for the sum over their triangles, in our DFT code, 2 runs (8 atoms): 82 to 973 s each on 16 vCPUs (AMD EPYC, Intel Xeon).", "r²SCAN with spin–orbit coupling Fermi sheets at 295 K, for the sum over their triangles, in our DFT code, in which at least one calculation stopped for want of memory: 33 s on 16 vCPUs (AMD EPYC).", "r²SCAN with spin–orbit coupling Fermi sheets at 295 K, for the sum over their triangles, in our DFT code (8 atoms): 48 s on 32 vCPUs (AMD EPYC)."]}